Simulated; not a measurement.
{"fragment": "MoF6", "formula": "MoF6", "covered_by": "CH3*, 8 in the cell, or 6.5 a nm²", "face": "tetragonal MoSi₂(112)", "about": "Part of a network of reactions for the thermal atomic layer deposition of MoSi2 on itself. The slab was cut from the crystal at rev-vdW-DF2's lattice (a = 3.215, c = 7.867 Å), and is 8.3 Å thick, with its lowest 57% of atoms held and Si outermost. In rev-vdW-DF2 it had the lowest surface energy of 19 endings of 9 low-index faces that aren't polar, each in its smallest cell, at chemical potentials midway between those of the film's equilibria with its two neighbouring solids. In rev-vdW-DF2's tests of this slab with Cl, CO and an adatom, a finer k-mesh than the energies' moved an energy of adsorption by up to 0.02 eV (1.8%), a wider cell (where the site was the same) by 0.03 eV (2.3%), and more held layers by 0.09 eV (7.4%), where the percentages are of those energies' mean size. Its outer atoms shift off their symmetric places, in patterns that lie within 0.02 eV a cell of one another. The film is taken to be this form of the crystal, though it may grow in another, or be amorphous.", "method": "Plane-wave PAW DFT in our DFT code. rev-vdW-DF2 made the structures and vibrations, from starts that learned potentials proposed, and r²SCAN+rVV10, optB88-vdW and RPBE are single points on those structures. optB88-vdW is close kin to rev-vdW-DF2, so their agreement shows little. RPBE has no dispersion, so it binds large fragments too weakly, to the slab and to each other. A star marks what is adsorbed. Energies are electronic, with no zero-point energy unless they say so. PET-MAD ran with D3 dispersion. The slab is Mo24Si60, with its lowest 48 atoms held, in a cell of 1.24 nm² by 27.5 Å, with a dipole correction. Its k-mesh is 2×2 shifted for structures and 3×3 for energies, which are extrapolated from a Gaussian smearing of 0.2 eV. Each energy had a search for lower electronic states. rev-vdW-DF2's also tested for a magnet, and the other methods have spin only where it found one. In a bond or a structure the slab's atoms are marked (s) and the layer's (l), and z is from the slab's highest atom under the layer alone. Atoms count as bonded within 1.22 times the sum of their covalent radii plus 0.1 Å, and hollows of different stacking aren't told apart. Wavenumbers are with the slab held still, so by the reduced mass the stretch of a bond to one of its atoms is too low, by up to about half where that atom is much the lighter. The layer is held still too, so the stretch of a heavy atom's bond to one of its light atoms can be several times too low. The layer's copies are spectators, and whatever the equation names is added to them. Every structure has that same count, which stay whole on the slab but are arranged anew, and its energy is taken against the layer alone, as its own search arranged it, which needn't be the lowest way. What is added can squeeze the spectators into the rest of a small cell, which can cost more than on a wide face at this coverage. Only a metal atom that is added, bare or in a complex, may bond to spectators, and not if one of its ligands is their like. Any other bond to one counts as another species, and so as another step. Whether such a layer would form, or last at a process's temperature, isn't tested here.", "the_layer_alone_in_rev-vdW-DF2": {"copies_by_their_bonds": {"C to 1 Si": 7, "C to 1 Mo and 1 Si; H to 1 Mo": 1}, "it_rebuilds_the_face": "It moves atoms of the slab by up to about 1.2 Å."}, "known_errors": ["Against 9 binding energies of H, O and small molecules on Ru, Rh and Ir, derived from measurements, the mean absolute error was 0.33 eV (29% of the mean size) in rev-vdW-DF2, 0.49 (43%) in r²SCAN+rVV10, 0.33 (29%) in optB88-vdW and 0.29 (25%) in RPBE. In rev-vdW-DF2, all of them were too strong. RPBE's error is mostly that of NH₃ and two alkanes, which it binds too weakly or not at all. In rev-vdW-DF2, 7 differences between them of over 0.2 eV (0.61 on average) were 25% off, and 100% had the right sign. So rev-vdW-DF2 missed our pass mark (0.2 eV and 25%, with differences under 50% off and 85% right in sign). Trends between faces are barely tested. No measured case had a halogen, a precursor or a large ligand, or was on Mo or a compound.", "In all 26 whole reactions that were checked against tabulated enthalpies (of metal halides, carbonyls and RuO₄), all four methods put the way from the gaseous precursor to the film too far uphill, by a mean 1.6 to 1.9 eV a molecule (47% to 57% of the mean size). Their spread doesn't show this error, and how it's shared among the steps is unknown.", "That check is of clean faces. Among spectators only two values were checked, water's binding among O on Ru and CO's barrier to burning among O on Rh (with 0.44 of a layer, against the measured 0.5), and the mean absolute error was 0.18 eV (20% of the mean size) in rev-vdW-DF2, 0.33 (37%) in r²SCAN+rVV10, 0.18 (21%) in optB88-vdW and 0.27 (30%) in RPBE. These are too few for a pass.", "A lower arrangement may exist. A fragment that is no step's reactant has seldom had such a start.", "Of 161 random states and tops on covered faces, a search twice as long from another seed found one lower by over 0.1 eV for 29 (18%), by 1.12 eV at most, and only a higher one for 25. It found one for 1 of the 2 that had none.", "In 14 random cases with no spin in the narrower cells, VASP's r²SCAN+rVV10 gave the saddles' heights over their two ends within 0.008 eV of this program's on average (1.0% of their mean size), and 0.04 eV at worst."], "search": "The learned potential PET-MAD relaxed 112 starts, and then 64 changes to the lowest. The starts brought the free molecule down onto the layer or into a hole in it, or took its poses from the clean face, so a lower form may lie behind a barrier. Some were set aside, as one of the slab's atoms left its site (8 starts). Another learned potential relaxed the lowest again. DFT relaxed 5 of the proposed structures.", "reaction": "MoF6(g) → MoF6*", "its_energy_eV": {"covered": {"rev-vdW-DF2": -0.95, "r²SCAN+rVV10": -1.44, "optB88-vdW": -1.18, "RPBE": 0.18, "range": "1.62 eV, 173% of their mean size (0.49 eV without RPBE)", "signs": "differ, but only by RPBE's"}, "clean": {"rev-vdW-DF2": -2.46, "r²SCAN+rVV10": -3.16, "optB88-vdW": -2.69, "RPBE": -1.92}}, "rise_from_the_clean_face_eV": {"rev-vdW-DF2": 1.51, "r²SCAN+rVV10": 1.72, "optB88-vdW": 1.51, "RPBE": 2.1, "range": "0.59 eV, 35% of their mean size (0.21 eV without RPBE)", "signs": "agree"}, "in_rev-vdW-DF2": {"bonded": "F to 1 Si", "bonded_on_the_clean_face": "F to 1 Si (×2)", "bonds_to_the_slab_Å": {"F2–Si(s)": [1.75]}, "own_bonds_Å": {"Mo1–F2": 2.17, "Mo1–F3": 1.92, "Mo1–F4": 1.88, "Mo1–F5": 1.87, "Mo1–F6": 1.86, "Mo1–F7": 1.89}, "bader_charge_e": -1.2, "bader_charges_e": {"Mo1": 2.69, "F2": -0.85, "F3": -0.66, "F4": -0.61, "F5": -0.6, "F6": -0.56, "F7": -0.61}, "work_function_eV": {"the_layer_alone": 4.03, "with_it": 5.3}, "moment_of_the_cell_μB": 1.23, "to_the_nearest_spectators_Å": ["F3–H(l) 2.26", "F3–H(l) 2.41", "F7–H(l) 2.41"], "structure_Å": "Mo1 0.00 0.00 3.28; F2 -1.02 -0.35 1.40; F3 1.64 -0.05 2.29; F4 -0.23 1.80 2.79; F5 0.03 -1.87 3.34; F6 0.89 0.31 4.89; F7 -1.71 0.01 4.10; Si(s) -1.00 -0.11 -0.33; H(l) 2.26 2.12 2.12; H(l) 2.17 -2.40 2.11; H(l) -3.28 -0.04 2.27"}, "doubts": ["Some of these results are doubtful; see the notes after them."], "notes_on_the_results": {"doubts": ["MoF6*, with the layer, moves an atom of the slab by about 1.32 Å, so it doesn't simply lie on the face as that was cut.", "In MoF6* on the clean face one Mo–F bond is 2.40 Å, against another's 1.86, so that ligand has nearly left."]}, "run_times": ["a search for a fragment's layers with the learned potential PET-MAD (156 atoms): 6,639 s on 16 vCPUs (AMD EPYC).", "anneals by molecular dynamics, and relaxations with a learned potential, and not DFT (116 atoms): 93 s on one shared H100.", "relaxations with a learned potential, and not DFT, 2 runs (116 to 123 atoms): 1 to 2 s each on one shared H100.", "rev-vdW-DF2 relaxation of a slab in our DFT code, 10 runs (116 to 123 atoms): 142 to 570 s each on 16 vCPUs (AMD EPYC).", "rev-vdW-DF2 single point on a slab in our DFT code, with a search for lower electronic states, 3 runs (116 atoms): 44 to 306 s each on 16 vCPUs (AMD EPYC, Intel Xeon).", "a search for a fragment's poses with the learned potential PET-MAD (91 atoms): 348 s on 16 vCPUs (AMD EPYC).", "a search for a fragment's poses among spectators with the learned potential PET-MAD (123 atoms): 1,056 s on 16 vCPUs (AMD EPYC).", "r²SCAN+rVV10 single point on a slab in our DFT code, with a search for lower electronic states (116 atoms): 129 s on 16 vCPUs (AMD EPYC).", "optB88-vdW single point on a slab in our DFT code, with a search for lower electronic states (116 atoms): 40 s on 16 vCPUs (AMD EPYC).", "RPBE single point on a slab in our DFT code, with a search for lower electronic states (116 atoms): 132 s on 16 vCPUs (Intel Xeon).", "rev-vdW-DF2 single point on a slab in our DFT code, with a search for lower electronic states (123 atoms): 176 s on 32 vCPUs (AMD EPYC).", "rev-vdW-DF2 force constants of an adsorbate by finite differences in our DFT code, 2 runs (123 atoms): 619 to 948 s each on 16 vCPUs (AMD EPYC, Intel Xeon).", "r²SCAN+rVV10 single point on a slab in our DFT code, with a search for lower electronic states (123 atoms): 420 s on 32 vCPUs (AMD EPYC).", "optB88-vdW single point on a slab in our DFT code, with a search for lower electronic states (123 atoms): 194 s on 32 vCPUs (AMD EPYC).", "RPBE single point on a slab in our DFT code, with a search for lower electronic states (123 atoms): 126 s on 32 vCPUs (AMD EPYC)."]}